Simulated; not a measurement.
{"formula": "HfCoB4", "space_group": "Pbam", "property": "plasma frequency and Fermi velocity", "method": {"name": "r²SCAN", "program": "The DFT code and BoltzTraP2 26.3.1", "known_error": "In our tests on 28 metals, its plasma frequencies missed the measured ones by 13% in the median and were mostly too high, most of all in the magnets Fe and FeSn, at 1.7 and 2.6 times the measured."}, "notes": ["BoltzTraP2 interpolated the bands from 1155 irreducible k-points. The sums over the Fermi surface are at 300 K, without spin–orbit coupling. The plasma frequency is Drude's, unscreened. All electrons are taken to have one mean free path λ, which isn't calculated. Correlations that make electrons heavier are left out.", "The remaining notes are on the crystal's structure and ground state.", "r²SCAN puts the magnetic metals Cr, Fe and Co too low in energy beside many of their compounds, so one that has been made can seem unstable, most of all where that element is among its competing phases."], "structure": {"cell": {"a": 5.747, "b": 11.158, "c": 3.201}, "sites": [["Hf", "4g", 0.1287, 0.151, 0], ["Co", "4g", 0.1375, 0.4105, 0], ["B", "4h", 0.0227, 0.6934, 0.5], ["B", "4h", 0.1142, 0.5475, 0.5], ["B", "4h", 0.1329, 0.9671, 0.5], ["B", "4h", 0.2101, 0.8129, 0.5]], "relaxed_in": "r²SCAN", "starting_structure": "a calculated one from the Open Quantum Materials Database"}, "values": {"plasma_frequency_eV": 2.88, "rms_fermi_velocity_1e5_m_per_s": 2.99, "resistivity_times_mean_free_path_1e-16_ohm_m2": 19.4, "lowest_plasma_frequency_eV": 2.3, "highest_plasma_frequency_eV": 3.29, "resistivity_times_mean_free_path_along_best_axis_1e-16_ohm_m2": 15.2, "resistivity_times_mean_free_path_along_worst_axis_1e-16_ohm_m2": 31.8}, "ground_state": {"method": "r²SCAN", "program": "dft", "energy_above_hull_meV_per_atom": 20, "magnetic_order": "none"}, "notes_on_the_results": {"notes": ["The plasma frequency is 3.29 eV along c, 2.95 along a and 2.30 along b, with a root mean square of 2.88. On their own k-mesh, these sums have 0.30 states per eV and atom at the Fermi level.", "The resistivity times λ is 15.2 × 10⁻¹⁶ Ω m² along c, 17.5 along a and 31.8 along b, with a harmonic mean of 19.4."]}, "run_times": {"this_property": ["r²SCAN single point with band energies, 7 runs (24 atoms, 216 k-points): from 22 s (bands at 78 k-points) to 66 s (bands at 1,155 k-points) on 16 vCPUs, summing to 4.5 min.", "BoltzTraP2, band interpolation and Boltzmann transport, 4 runs (24 atoms): from 3 s (8 bands, 183 irreducible k-points) to 7 s (8 bands, 1,155 irreducible k-points) on 4 vCPUs (Intel Xeon), summing to 17 s.", "Together these used 73 vCPU-minutes."]}}